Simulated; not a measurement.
{"formula": "Sc8As3PS3", "space_group": "R-3m", "property": "orbital make-up of the electronic states", "method": {"name": "r²SCAN, with Löwdin's projections of the states", "program": "our DFT code", "known_error": "In our tests on 61 crystals, our DFT code and VASP agreed within 0.05 eV on a centre and 1 point on a share nine times in ten, but another choice of orbitals often changes a share by 10 to 60% of itself, and typically moves a centre by 0.1 eV, or by 0.3 for an early metal's d and 0.7 for a metal's p."}, "notes": ["Our DFT code projects the states on free atoms' orbitals, made orthogonal by Löwdin's method, and our own script averages over energy, so counts and shares are approximate.", "A shell's centre is the mean energy of the middle 80% of its filled states, over all its element's atoms, and its marks are the means around their 10% and 90% points. Its count includes its share of the bonds, so a formally empty shell has one too.", "Energies are from the Fermi level, and states are counted down to −17 eV. A shell may have gaps between its marks, so its centre is a mean and needn't be a level. Weight in a distant band can pull a mark far out, and the centre too.", "Densities of states are of both spins, and are converged to about 5%, except beside narrow peaks and in dips. Those at the Fermi level are averaged over about 0.1 eV, so beside a steep edge they take in its tail.", "The rest of the states lies in shells that aren't named, such as most elements' outer s, or in no orbital, as between the atoms. Most metals' empty p shells aren't projected on, so their neighbours' counts and shares take in part of that weight.", "The d shell of Sc is wide enough to take in part of the neighbours' states, so its weight in the filled states and at the Fermi level can be too high."], "values": {"filled_shells": {"Sc 3d": {"electrons_per_atom": 1.9, "centre_eV": -2.94, "lower_mark_eV": null, "upper_mark_eV": -0.3}, "As 4s": {"electrons_per_atom": 1.6, "centre_eV": -11.51, "lower_mark_eV": -12.0, "upper_mark_eV": -10.5}, "As 4p": {"electrons_per_atom": 4.1, "centre_eV": -3.33, "lower_mark_eV": -5.1, "upper_mark_eV": -2.1}, "P 3p": {"electrons_per_atom": 4.1, "centre_eV": -3.53, "lower_mark_eV": -5.3, "upper_mark_eV": -2.5}, "S 3p": {"electrons_per_atom": 4.8, "centre_eV": -5.35, "lower_mark_eV": -6.3, "upper_mark_eV": -3.8}}, "states_at_the_fermi_level_per_eV_per_atom": 0.45, "mean_states_per_eV_per_atom_in_ranges_from_the_fermi_level": {"−1.5 to 0 eV": 0.27, "−0.3 to 0 eV": 0.37, "0 to 0.3 eV": 0.46, "0 to 1.5 eV": 0.71}, "shares_at_the_fermi_level_percent": {"Sc 3d": 86, "As 4p": 4, "S 3p": 3, "the rest": 7}, "states_at_the_fermi_level_per_eV_per_atom_of_its_element": {"Sc 3d": 0.72, "As 4s": 0.002, "As 4p": 0.089, "P 3p": 0.031, "S 3p": 0.058}}, "structure": {"cell": {"a": 7.488, "c": 18.505}, "sites": [["Sc", "6c", 0, 0, 0.2501], ["Sc", "18h", 0.1637, 0.8363, 0.0802], ["As", "9d", 0.5, 0, 0.5], ["P", "3a", 0, 0, 0], ["S", "9e", 0.5, 0, 0]], "relaxed_in": "r²SCAN", "starting_structure": "a calculated one from the Alexandria database"}, "ground_state": {"method": "r²SCAN", "program": "our DFT code", "energy_above_hull_meV_per_atom": 38, "magnetic_order": "none"}, "notes_on_the_results": {"notes": ["Part of Sc 3d lies far down, among the s bands, which pull its lower mark down to −8.1 eV, so that isn't given as a value.", "Within 1.5 eV of the Fermi level the density of states, per eV and atom and averaged over about 0.1 eV, is highest (1.08) at the upper end of that range. Within 1.5 eV of the Fermi level it is lowest (0.004) at −1.40 eV."]}, "run_times": {"this_property": ["Our DFT code, r²SCAN single point with density of states (15 atoms, 6×6×6 k-mesh, 11×11×11 k-mesh for the density of states): 36 s on 16 vCPUs (AMD EPYC)."]}}